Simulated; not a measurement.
{"material": "BaRhIn2", "space_group": "Cmcm (63)", "method": "Plane-wave PAW DFT in our DFT code, on a perfect, fully ordered crystal, which may really be disordered, or stable only at another pressure or temperature. The main method, r²SCAN, relaxed it at 0 K within its space group, and searched its primitive cell for a lower electronic or magnetic state. Its Fermi surface is in r²SCAN, PBEsol, LAK (the meta-GGA of Lebeda, Aschebrock and Kümmel), HSE06 and r²SCAN with spin–orbit coupling, all from that structure and any moments, with no further search. Spin–orbit coupling is left out unless it's named. The interpolated bands were cut into sheets at a row of energies, for a thermal mean at 295 K, and Chambers's formula was summed over the electrons' semiclassical orbits on them, without magnetic breakdown. Except in any section on phonons, the scattering isn't calculated. Every state is assumed to have either the same mean free path λ or the same relaxation time, whose size then cancels from the weak-field Hall coefficient. In r²SCAN, PBEsol, LAK, HSE06 and r²SCAN with spin–orbit coupling the sheets are the program's coarser ones, since the run with the usual ones failed. The Hall tensors for assumed scattering in r²SCAN, PBEsol, LAK, HSE06 and r²SCAN with spin–orbit coupling, at 295 K, and any bands' parts of them, come instead from further runs, in which our own code summed the weak-field limit of Chambers's formula over the sheets' triangles, with no orbits. Those sheets were cut at the usual accuracy, though in PBEsol, LAK, HSE06 and r²SCAN with spin–orbit coupling without the program's optional refinement.", "definitions": "The Hall tensor R is that of E = (R B) × J, and is negative for electrons. Its mean is a third of its trace. The Hall density is 1/|eR|, from that mean, and counts the carriers only for a single round pocket. ρλ is the resistivity times an equal path, and its mean is that of the mean conductivity. The Hall mobility is the size of the mean R over the mean resistivity, so in an anisotropic metal it mixes directions. It's left out where the anisotropy is extreme, or puts it above the mobility for every choice of axes. The ballistic conductance is per area of the named plane. x lies along a, y in the plane of a and b, and z at right angles to both.", "tests": "Our tests, as shares of a Hall tensor's largest component (or of 0.5e-10 m³/C, if that is more), for assumed scattering: in the main method, finer meshes and sheets moved about 4,000 metals' tensors at 0 K by a median 0.3%, about one in 100 by over 10%, and the worst by 56%. Our own sum over the triangles stands in for the orbits where the usual sheets failed, where ρλ differs over tenfold between directions, or where the tensors at 0 and 295 K lie very far apart. In PBEsol, VASP with BoltzTraP2 repeated 131 cells of up to 8 atoms within a median 2.5% for equal paths and 5% for equal times, though a tenth were over about 20% off, and the worst 73%. The finer settings moved the mean transverse magnetoresistance at 100 T nm by a median 0.3% of itself and up to 20%, where it's over 0.001%. HSE06's k-mesh is twice as coarse as the others', and neither it nor the phonons' meshes were tested.", "lab_check": "Our Hall coefficients missed their lab check, which was fixed beforehand for equal paths. In 15 nonmagnetic compounds at room temperature, two of them silicides and none an aluminide, the main method's differed from the measured ones by a median 59%, with one sign wrong, and 5 of 14 elements' signs were wrong too. For equal times the compounds' differed by 57%, with no sign wrong. With the phonons' own scattering they differed by 39%, with no sign wrong, in the 14 that gave a value. Most of the measurements are of films or were read off figures, and three doubtful ones were left out. Other studies of three of our worst misses, which we looked for only afterwards, differ from those used by up to tenfold and lie nearer to ours, so these figures may overstate our errors up to twofold.", "series": ["Crystals in Cmcm with 2 Ba, 4 In and 2 X in the primitive cell: Hall coefficients"], "doubts": ["Some of these results are doubtful; see the notes after them."], "with_the_phonons'_scattering": "Its phonons weren't calculated, so its stability is unchecked too.", "Hall_coefficient_at_295_K_for_assumed_scattering_1e-10_m3_C": {"r²SCAN": {"equal_mean_free_paths": {"field along a": -4.5, "field along b": 2.89, "field along c": 3.12, "mean": 0.502}, "equal_relaxation_times": {"field along a": -1.33, "field along b": 5.0, "field along c": 2.47, "mean": 2.05}}, "PBEsol": {"equal_mean_free_paths": {"field along a": -4.37, "field along b": 2.31, "field along c": 2.57, "mean": 0.171}, "equal_relaxation_times": {"field along a": -1.25, "field along b": 4.59, "field along c": 1.76, "mean": 1.7}}, "LAK": {"equal_mean_free_paths": {"field along a": -4.64, "field along b": 3.07, "field along c": 3.21, "mean": 0.548}, "equal_relaxation_times": {"field along a": -1.97, "field along b": 5.07, "field along c": 2.41, "mean": 1.84}}, "HSE06": {"equal_mean_free_paths": {"field along a": -5.3, "field along b": 2.82, "field along c": 2.92, "mean": 0.148}, "equal_relaxation_times": {"field along a": -1.53, "field along b": 4.8, "field along c": 2.22, "mean": 1.83}}, "r²SCAN with spin–orbit coupling": {"equal_mean_free_paths": {"field along a": -3.33, "field along b": 3.15, "field along c": 2.8, "mean": 0.874}, "equal_relaxation_times": {"field along a": -0.183, "field along b": 5.36, "field along c": 2.3, "mean": 2.49}}}, "its_mean_for_equal_paths": {"sign": "All 5 methods with a value have it positive, though they share that assumption.", "range_across_methods_1e-10_m3_C": 0.726, "as_percent_of_their_mean_size": 160.0}, "from_that_mean": {"r²SCAN": {"sign": "as of holes", "Hall_density_1e22_per_cm3": 12.4, "Hall_density_per_atom": 3.25, "Hall_mobility_for_each_nm_of_path_cm2_V_s": 0.248}, "LAK": {"sign": "as of holes", "Hall_density_1e22_per_cm3": 11.4, "Hall_density_per_atom": 2.98, "Hall_mobility_for_each_nm_of_path_cm2_V_s": 0.267}, "r²SCAN with spin–orbit coupling": {"sign": "as of holes", "Hall_density_1e22_per_cm3": 7.14, "Hall_density_per_atom": 1.87, "Hall_mobility_for_each_nm_of_path_cm2_V_s": 0.414}}, "by_band_in_r²SCAN_for_equal_paths": {"about": "The bands near the Fermi level, upwards in energy, but for those with next to no part. Two that a screw axis sticks together on a face of the zone count as one.", "bands": [{"percent_of_the_conductivity": 16.2, "part_of_the_mean_Hall_coefficient_1e-10_m3_C": 2.54}, {"percent_of_the_conductivity": 80.4, "part_of_the_mean_Hall_coefficient_1e-10_m3_C": -0.796}, {"percent_of_the_conductivity": 3.4, "part_of_the_mean_Hall_coefficient_1e-10_m3_C": -1.24}]}, "magnetoresistance": {"about": "The rise of the resistivity in a field, in % and to no finer than 0.001, for equal paths. It depends only on the field times the path. A mean is over fields and currents along x, y and z. These values have no lab check.", "transverse_mean": {"r²SCAN": {"100 T nm": 2.6, "1000 T nm": 56.0}, "PBEsol": {"100 T nm": 2.6, "1000 T nm": 58.0}, "LAK": {"100 T nm": 2.5, "1000 T nm": 56.0}, "HSE06": {"100 T nm": 2.6, "1000 T nm": 56.0}, "r²SCAN with spin–orbit coupling": {"100 T nm": 2.5, "1000 T nm": 62.0}}, "longitudinal_mean": {"r²SCAN": {"100 T nm": 1.1, "1000 T nm": 15.0}, "PBEsol": {"100 T nm": 1.2, "1000 T nm": 17.0}, "LAK": {"100 T nm": 1.0, "1000 T nm": 14.0}, "HSE06": {"100 T nm": 1.0, "1000 T nm": 15.0}, "r²SCAN with spin–orbit coupling": {"100 T nm": 0.85, "1000 T nm": 13.0}}, "in_r²SCAN_at_100_T_nm": {"field along x": {"current along x": 0.67, "current along y": 3.9, "current along z": 3.2}, "field along y": {"current along x": 0.92, "current along y": 1.3, "current along z": 3.9}, "field along z": {"current along x": 0.97, "current along y": 2.7, "current along z": 1.2}}}, "Fermi_surface": {"r²SCAN": {"rho_lambda_1e-16_ohm_m2": {"along a": 16.0, "along b": 31.5, "along c": 18.7, "mean": 20.3}, "mean_speed_1e5_m_s": 6.1, "ballistic_conductance_1e15_S_m2": {"(001)": 0.378, "(100)": 0.433, "(010)": 0.255, "(110)": 0.418, "(101)": 0.412, "(011)": 0.363, "(111)": 0.403}}, "PBEsol": {"rho_lambda_1e-16_ohm_m2": {"along a": 15.5, "along b": 27.5, "along c": 18.4, "mean": 19.3}, "mean_speed_1e5_m_s": 5.69, "ballistic_conductance_1e15_S_m2": {"(001)": 0.386, "(100)": 0.448, "(010)": 0.285, "(110)": 0.434, "(101)": 0.428, "(011)": 0.379, "(111)": 0.42}}, "LAK": {"rho_lambda_1e-16_ohm_m2": {"along a": 15.9, "along b": 33.5, "along c": 18.7, "mean": 20.5}, "mean_speed_1e5_m_s": 6.22, "ballistic_conductance_1e15_S_m2": {"(001)": 0.376, "(100)": 0.432, "(010)": 0.244, "(110)": 0.416, "(101)": 0.41, "(011)": 0.356, "(111)": 0.4}}, "HSE06": {"rho_lambda_1e-16_ohm_m2": {"along a": 15.4, "along b": 32.1, "along c": 18.7, "mean": 20.0}, "mean_speed_1e5_m_s": 6.97, "ballistic_conductance_1e15_S_m2": {"(001)": 0.381, "(100)": 0.445, "(010)": 0.254, "(110)": 0.429, "(101)": 0.422, "(011)": 0.363, "(111)": 0.412}}, "r²SCAN with spin–orbit coupling": {"rho_lambda_1e-16_ohm_m2": {"along a": 16.1, "along b": 32.5, "along c": 20.3, "mean": 21.1}, "mean_speed_1e5_m_s": 5.93, "ballistic_conductance_1e15_S_m2": {"(001)": 0.35, "(100)": 0.422, "(010)": 0.246, "(110)": 0.408, "(101)": 0.401, "(011)": 0.343, "(111)": 0.392}}}, "at_0_K": {"Hall_coefficient_1e-10_m3_C": {"r²SCAN": {"equal_mean_free_paths": {"field along a": -4.2, "field along b": 2.87, "field along c": 3.83, "mean": 0.836}, "equal_relaxation_times": {"field along a": -1.22, "field along b": 4.97, "field along c": 2.67, "mean": 2.14}}}, "largest_change_of_a_component_with_finer_meshes_and_sheets_in_r²SCAN": {"equal_mean_free_paths": {"1e-10_m3_C": 0.01, "percent_of_the_largest_component": 0.2}, "equal_relaxation_times": {"1e-10_m3_C": 0.013, "percent_of_the_largest_component": 0.3}}}, "copper_calculated_likewise": {"Hall_coefficient_at_295_K_1e-10_m3_C": {"with_the_phonons'_scattering": {"r²SCAN": -0.399, "PBEsol": -0.389, "RPBE": -0.477}, "equal_mean_free_paths": {"r²SCAN": -0.357, "PBEsol": -0.358, "LAK": -0.35, "HSE06": -0.375}, "equal_relaxation_times": {"r²SCAN": -0.452, "PBEsol": -0.453, "LAK": -0.444, "HSE06": -0.472}}, "transverse_magnetoresistance_at_100_T_nm_percent": {"r²SCAN": 0.027, "PBEsol": 0.027, "LAK": 0.027, "HSE06": 0.028}}, "structure_in_r²SCAN": {"conventional_cell": {"lengths_A": [4.525, 11.5241, 8.0289], "angles_deg": [90.0, 90.0, 90.0]}, "primitive_vectors_A": [[2.2625, -5.7621, 0.0], [2.2625, 5.7621, 0.0], [0.0, 0.0, 8.0289]], "fractional_sites": [["Ba", 0.9511, 0.0489, 0.25], ["Ba", 0.0489, 0.9511, 0.75], ["Rh", 0.2145, 0.7855, 0.25], ["Rh", 0.7855, 0.2145, 0.75], ["In", 0.6683, 0.3317, 0.0555], ["In", 0.3317, 0.6683, 0.5555], ["In", 0.6683, 0.3317, 0.4445], ["In", 0.3317, 0.6683, 0.9445]]}, "notes_on_the_results": {"doubts": ["In HSE06 the program warned of a possible lower state, with a gap or unpaired spins, though true metals can get that warning too. None was searched for.", "In r²SCAN its bands' parts of the mean Hall coefficient for equal paths nearly cancel, so unequal scattering could change even its sign."]}, "run_times": ["r²SCAN relaxation of the crystal, with a search for lower electronic states, in our DFT code (8 atoms): 173 s on 32 vCPUs (AMD EPYC).", "r²SCAN Fermi sheets at 295 K, with their orbits in a magnetic field, in our DFT code, in which at least one calculation stopped for want of memory: 73 s on 16 vCPUs (Intel Xeon).", "r²SCAN Fermi sheets at 295 K, with their orbits in a magnetic field, in our DFT code (8 atoms): 87 s on 16 vCPUs (Intel Xeon).", "r²SCAN Fermi sheets at 0 K, with their orbits in a magnetic field, in our DFT code, 2 runs (8 atoms): 28 to 197 s each on 16 vCPUs (AMD EPYC, Intel Xeon).", "PBEsol Fermi sheets at 295 K, with their orbits in a magnetic field, in our DFT code, in which at least one calculation stopped for want of memory: 88 s on 16 vCPUs (Intel Xeon).", "PBEsol Fermi sheets at 295 K, with their orbits in a magnetic field, in our DFT code (8 atoms): 42 s on 16 vCPUs (AMD EPYC).", "LAK Fermi sheets at 295 K, with their orbits in a magnetic field, in our DFT code, in which at least one calculation stopped for want of memory: 75 s on 16 vCPUs (AMD EPYC).", "LAK Fermi sheets at 295 K, with their orbits in a magnetic field, in our DFT code (8 atoms): 55 s on 16 vCPUs (AMD EPYC).", "HSE06 Fermi sheets at 295 K, with their orbits in a magnetic field, in our DFT code, in which at least one calculation stopped for want of memory: 143 s on 16 vCPUs (Intel Xeon).", "HSE06 Fermi sheets at 295 K, with their orbits in a magnetic field, in our DFT code (8 atoms): 55 s on 16 vCPUs (Intel Xeon).", "r²SCAN with spin–orbit coupling Fermi sheets at 295 K, with their orbits in a magnetic field, in our DFT code, in which at least one calculation stopped for want of memory: 388 s on 16 vCPUs (Intel Xeon).", "r²SCAN with spin–orbit coupling Fermi sheets at 295 K, with their orbits in a magnetic field, in our DFT code (8 atoms): 332 s on 16 vCPUs (Intel Xeon).", "r²SCAN Fermi sheets at 295 K, for the sum over their triangles, in our DFT code (8 atoms): 281 s on 16 vCPUs (Intel Xeon).", "PBEsol Fermi sheets at 295 K, for the sum over their triangles, in our DFT code (8 atoms): 45 s on 16 vCPUs (AMD EPYC).", "LAK Fermi sheets at 295 K, for the sum over their triangles, in our DFT code (8 atoms): 40 s on 16 vCPUs (AMD EPYC).", "HSE06 Fermi sheets at 295 K, for the sum over their triangles, in our DFT code (8 atoms): 123 s on 16 vCPUs (Intel Xeon).", "r²SCAN with spin–orbit coupling Fermi sheets at 295 K, for the sum over their triangles, in our DFT code (8 atoms): 164 s on 16 vCPUs (Intel Xeon)."]}